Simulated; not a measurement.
{"formula": "Au6AlSn", "space_group": "C2/m", "property": "Mössbauer parameters", "of": {"nucleus": "197Au"}, "method": {"name": "r²SCAN", "program": "dft", "known_error": "Those of linear gold(I) were 11 to 38% too small, and those of square-planar gold(III) up to 1.9 mm/s off, most of all where the measured one is near zero."}, "notes": ["Spin–orbit coupling is left out, which can move the gradients at and beside Au and Sn. In our tests it moved some heavy elements' by next to nothing, and Bi's in Bi₂Se₃ by over half.", "Where the asymmetry is near 1, the signs and Vzz's axis say little."], "values": {"sites": {"Au1": {"isomer_shift_mm_per_s": null, "quadrupole_splitting_mm_per_s": 1.43, "Vzz_1e21_V_per_m2": 11.7, "asymmetry": 0.99}, "Au2": {"isomer_shift_mm_per_s": null, "quadrupole_splitting_mm_per_s": 1.69, "Vzz_1e21_V_per_m2": 14.8, "asymmetry": 0.69, "Vzz_axis": "at 71° to its shortest bond (to Al)"}}}, "structure": {"cell": {"a": 7.438, "b": 7.24, "c": 6.568, "beta": 122.63}, "sites": [["Au", "4i", 0.2851, 0, 0.4633], ["Au", "8j", 0.0961, 0.2134, 0.7534], ["Al", "2a", 0, 0, 0], ["Sn", "2b", 0, 0.5, 0]], "relaxed_in": "r²SCAN", "starting_structure": "a calculated one from the Alexandria database"}, "ground_state": {"method": "r²SCAN", "program": "dft", "energy_above_hull_meV_per_atom": 59, "magnetic_order": "none"}, "notes_on_the_results": {"notes": ["The parameters are for atoms at rest. Velocities are for the γ ray of 77.3 keV. The splitting has the sign of eQVzz, for the ground level's tabulated quadrupole moment Q of +547 mb (Stone, IAEA, INDC(NDS)-0833, 2021). A site's number counts its element's sites in the structure's order.", "At Au1 the isomer shift comes out as +0.64 mm/s.", "At Au1 the asymmetry is so near 1 that the quadrupole splitting and Vzz have no sign.", "At Au2 the isomer shift comes out as +1.71 mm/s.", "By Löwdin's projections in the DFT code, Au1's d orbitals hold 9.73 electrons, and dxy + dx²−y² − (dxz + dyz)/2 − dz² is +0.02, with z along the axis of Vzz; Au2's d orbitals hold 9.69 electrons, and dxy + dx²−y² − (dxz + dyz)/2 − dz² is −0.01, with z along the axis of Vzz. These counts move charge from anions to cations, so they compare only between sites with like neighbours, and to about 0.03 electron. A positive imbalance makes Vzz more positive, but uneven p orbitals, which aren't counted, often outweigh it.", "The isomer shift is against a source in Pt, from the density at the nucleus by a straight line that is fitted to the measured shifts of 12 sites. It misses those by nearly a fifth of their range, so the shift isn't given as a value."]}, "run_times": {"this_property": ["r²SCAN single point with electric field gradients (8 atoms, 2,873 k-points): 83 s on 16 vCPUs (Intel Xeon).", "r²SCAN single point with electric field gradients on a coarser k-mesh as a check (8 atoms, 1,300 k-points): 2.4 min on 4 vCPUs (Intel Xeon).", "r²SCAN single point (8 atoms, 600 k-points): 15 s on 16 vCPUs (Intel Xeon).", "Together these used 36 vCPU-minutes."]}}